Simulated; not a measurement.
{"formula": "Ba2SrTi2O7", "space_group": "I4/mmm", "property": "refractive index and optical absorption", "method": {"name": "r²SCAN by independent particles, moved to HSE06's gap, without excitons, local fields, phonons or spin–orbit coupling", "program": "dft", "known_error": "In our tests on 54 crystals with direct gaps over 1.2 eV, it missed the refractive index measured below the gap by 3% on average, while Abbe numbers were about a quarter too high, and absorption near the edge was often only half the measured."}, "notes": ["The onsets share the error of HSE06's gap. In our tests on 25 oxides of early transition metals to which it gave 2 to 4 eV, HSE06 missed the measured gap, mostly an edge of absorption, by 0.4 eV on average, and was usually too wide.", "Coordinates of k are in the reciprocal axes of the conventional cell.", "The remaining notes are on the crystal's structure and ground state.", "The gap in r²SCAN is typically 20 to 30% too narrow, by our tests."], "values": {"refractive_index_at_long_wavelengths": 2.16, "electronic_permittivity": 4.65, "refractive_index_at_589_nm": 2.23, "refractive_index_at_589_nm_by_polarisation": {"across c": 2.22, "along c": 2.26}, "birefringence_at_long_wavelengths": 0.04, "birefringence_at_589_nm": 0.043, "abbe_number": 21, "onset_of_direct_absorption_at_1_per_μm_eV": 3.66, "onset_above_band_gap_eV": 0.21, "onset_of_direct_absorption_at_10_per_μm_eV": 4.26, "direct_absorption_at_589_nm_per_μm": 0, "efficiency_of_an_ideal_solar_cell_0.5_μm_thick_by_direct_absorption_percent": 0.5}, "structure": {"cell": {"a": 3.965, "c": 21.178}, "sites": [["Ba", "4e", 0, 0, 0.1826], ["Sr", "2a", 0, 0, 0], ["Ti", "4e", 0, 0, 0.4075], ["O", "2b", 0, 0, 0.5], ["O", "4e", 0, 0, 0.3149], ["O", "8g", 0, 0.5, 0.0908]], "relaxed_in": "r²SCAN", "starting_structure": "a calculated one, made by putting other elements into a structure from the Materials Project or the Crystallography Open Database and relaxing it with the learned potential PET-OMat"}, "ground_state": {"method": "r²SCAN", "program": "dft", "energy_above_hull_meV_per_atom": 10, "magnetic_order": "none"}, "notes_on_the_results": {"notes": ["Every transition is moved up by 1.08 eV, which makes the least direct gap 3.60 eV, as in HSE06. The band gap in HSE06 is 3.45 eV, and without phonons nothing is absorbed between the two.", "The transition across r²SCAN's least direct gap, at the zone-boundary point k = (0, 0, 1), is weak: its Kane energy 2|p|²/m is 0.48 eV, as a mean over polarisations (0.72 across c and 0.00 along c). That is summed over the 2 transitions within about 0.03 eV of the lowest. The first transition at that point whose mean Kane energy is 1 eV or more lies 0.45 eV higher.", "Some polarisation reaches 1 per μm at 3.63 eV, and at 4.18 eV all of them do, a spread of 0.55 eV. By axis, it is first reached at 3.63 eV across c and 4.18 eV along c. In between, the strongest absorption falls back to 1.4 per μm, at 3.92 eV.", "Up to 11 eV, the mean ε₂, smoothed, has peaks of 6.2 at 5.9 eV, 5.7 at 8.7 eV and 4.7 at 10.3 eV."]}, "run_times": {"this_property": ["HSE06 single point with band energies (12 atoms, 64 k-points, bands at 4 k-points): 24 s on 16 vCPUs (Intel Xeon).", "r²SCAN single point with independent-particle optics, 2 runs (12 atoms, 100 k-points): 10 s (1 k-point for the optics, 45 empty bands) and 2.6 min (62 empty bands) on 4 vCPUs (AMD EPYC).", "Together these used 18 vCPU-minutes."]}}